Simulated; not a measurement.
{"series": "Responses to fields and strains: Fluorite oxides with 4 La on cation sites and 2 anion vacancies, in a cell of 32 formula units, as a (001) film at -2% strain", "what_changes": "the host", "about": "These values are gathered from the members' own records, and the series may have further members that aren't given here. A pair of members is compared in the methods that have both. The methods disagree on it if two put it in opposite orders, each by more than any stated margin, and it's otherwise too close to tell if one is within that margin. Signs are counted likewise. A percentage is null where the mean size is within the margin. Agreement between methods doesn't show that they're right.", "quantities": [{"quantity": "the tetragonal phase's static permittivity normal to the film, with its fourfold axis along the film's normal", "methods_and_checks": ["DFT, for one domain at 0 K, from structures that the learned potential PET-MAD proposed. Each functional has its own relaxations. Against measurements, the static permittivity of stress-free cells in r²SCAN+rVV10 had errors of −31 to +145% (8 values) in HfO2 and its alloys and −11 to +27% (6 values) in ZrO2 and its alloys."], "members": [{"member": "Hf0.5Zr0.5O2", "note": "In every method the tetragonal cell has distorted with the cell's own period, and only 43 to 52% of the Hf and Zr that could have eight bonds keep them. That can halve its permittivity.", "r²SCAN+rVV10": 29.0, "r²SCAN": 29.6, "PBEsol": 31.0, "LDA": 29.0}, {"member": "HfO2", "note": "In every method the tetragonal cell has distorted with the cell's own period, and only 38 to 52% of the Hf and Zr that could have eight bonds keep them. That can halve its permittivity.", "r²SCAN+rVV10": 22.5, "r²SCAN": 20.5, "PBEsol": 24.0, "LDA": 26.4}, {"member": "ZrO2", "note": "In r²SCAN+rVV10, r²SCAN and PBEsol the tetragonal cell has distorted with the cell's own period, and only 52 to 76% of the Hf and Zr that could have eight bonds keep them. That can halve its permittivity.", "r²SCAN+rVV10": 23.3, "r²SCAN": 23.4, "PBEsol": 25.6, "LDA": 25.0}], "agreement": {"margin": 0.3, "all methods": {"on_each_member's_sign": {"agree": 3, "disagree": 0}, "on_each_pair's_order": {"agree": 2, "disagree": 1}}, "r²SCAN against r²SCAN+rVV10": {"on_each_member's_sign": {"agree": 3, "disagree": 0}, "on_each_pair's_order": {"agree": 3, "disagree": 0}, "mean_difference": -0.433, "mean_absolute_difference_as_percent_of_the_mean_size": 3.6, "mean_absolute_difference_in_changes_between_members_as_percent_of_their_mean_size": 40.0}, "PBEsol against r²SCAN+rVV10": {"on_each_member's_sign": {"agree": 3, "disagree": 0}, "on_each_pair's_order": {"agree": 3, "disagree": 0}, "mean_difference": 1.93, "mean_absolute_difference_as_percent_of_the_mean_size": 7.8, "mean_absolute_difference_in_changes_between_members_as_percent_of_their_mean_size": 12.3}, "LDA against r²SCAN+rVV10": {"on_each_member's_sign": {"agree": 3, "disagree": 0}, "on_each_pair's_order": {"agree": 2, "disagree": 1}, "mean_difference": 1.87, "mean_absolute_difference_as_percent_of_the_mean_size": 7.5, "mean_absolute_difference_in_changes_between_members_as_percent_of_their_mean_size": 60.0}}}, {"quantity": "the monoclinic phase's static permittivity normal to the film, with its long axis (when stress-free) along the film's normal and its twofold axis in the film's plane", "methods_and_checks": ["DFT, for one domain at 0 K, from structures that the learned potential PET-MAD proposed. Each functional has its own relaxations. Against measurements, the static permittivity of stress-free cells in r²SCAN+rVV10 had errors of −31 to +145% (8 values) in HfO2 and its alloys and −11 to +27% (6 values) in ZrO2 and its alloys."], "members": [{"member": "Hf0.5Zr0.5O2", "r²SCAN+rVV10": 17.6, "r²SCAN": 17.6, "PBEsol": 17.9, "LDA": 17.9}, {"member": "HfO2", "r²SCAN+rVV10": 16.6, "r²SCAN": 16.8, "PBEsol": 17.1, "LDA": 16.5}, {"member": "ZrO2", "r²SCAN+rVV10": 19.6, "r²SCAN": 19.1, "PBEsol": 19.9, "LDA": 19.7}], "agreement": {"margin": 0.2, "all methods": {"on_each_member's_sign": {"agree": 3, "disagree": 0}, "on_each_pair's_order": {"agree": 3, "disagree": 0}}, "r²SCAN against r²SCAN+rVV10": {"on_each_member's_sign": {"agree": 3, "disagree": 0}, "on_each_pair's_order": {"agree": 3, "disagree": 0}, "mean_difference": -0.1, "mean_absolute_difference_as_percent_of_the_mean_size": 1.3, "mean_absolute_difference_in_changes_between_members_as_percent_of_their_mean_size": 23.3}, "PBEsol against r²SCAN+rVV10": {"on_each_member's_sign": {"agree": 3, "disagree": 0}, "on_each_pair's_order": {"agree": 3, "disagree": 0}, "mean_difference": 0.367, "mean_absolute_difference_as_percent_of_the_mean_size": 2.0, "mean_absolute_difference_in_changes_between_members_as_percent_of_their_mean_size": 6.7}, "LDA against r²SCAN+rVV10": {"on_each_member's_sign": {"agree": 3, "disagree": 0}, "on_each_pair's_order": {"agree": 3, "disagree": 0}, "mean_difference": 0.1, "mean_absolute_difference_as_percent_of_the_mean_size": 0.9, "mean_absolute_difference_in_changes_between_members_as_percent_of_their_mean_size": 13.3}}}]}